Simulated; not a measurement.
{"material": "amorphous SiO₂/largely crystalline HfO₂ with an oxide layer of 75% Sn and 25% Ti", "family": "dipole layers between amorphous silica and largely crystalline hafnia", "design": {"dopant": "Ti", "codopant": "Sn", "share": 75}, "added_cations_1e14_per_cm2": {"Sn": 5.44, "Ti": 1.81}, "method": "Learned potentials made this structure. NEP89 quenched the two films, and PET-MAD relaxed them, and then, with every mass set to 25 u, melted the middle of the stack at 5000 K, held it at 3200 K for 4.5 ps, cooled it to 1400 K in 9 ps and then to 100 K, and relaxed it. r²SCAN at 500 eV (PAW, Γ point, dipole correction) then relaxed it for up to 12 steps, towards 0.12 eV/Å. Atoms tagged 0 stayed where the potentials put them, and those tagged 2 moved as one body. The undoped stacks' and crystalline oxides' values were calculated beforehand in the DFT code, with the same PAW files. A threshold shift is the vacuum step of a blank, which is the same stack with a layer of HfO₂, less this stack's.", "check_against_measurements": "This method missed its check: for six elements, differences between mean shifts were 0.32 V off, where 0.25 was allowed and predicting no change gives 0.44. That supports a large change's direction, and not its size. The other quantities are unchecked. No measured shift was compared for Sn. Measured with Ti alone, in other stacks: about +0.25 V for 1 nm of its oxide (Maeng et al., Applied Physics Letters 96, 082905, 2010).", "limits": "There is no silicon channel, gate metal or fixed charge, and the layer was put at the interface by hand. The potentials have no explicit long-range electrostatics. PET-MAD's energies favour large dipoles more than r²SCAN's do, so it probably exaggerates differences between layers. The slab's free faces can set its gap. The melt's height is fixed by an assumed volume for each oxide, which the added thickness mostly repeats.", "note": "This is one small glass. Its step scatters from glass to glass by 0.6 to 1.2 V, depending on the layer, so only the mean of many is a prediction. A state's shares are as the DFT code divides it among the atoms, and another division would give other shares.", "zero_of_the_shifts": "The blank only adds HfO₂ to HfO₂, which should shift nothing, yet its vacuum step lies 0.26 ± 0.05 V from that of the stack with no layer, for an unknown cause. So the zero of these shifts is unsure by about that much, and those from the blank were mostly more negative than the measured ones. This layer's mean shift is negative from the blank and positive from the stack with no layer, so the calculation doesn't show which way it moves a threshold.", "threshold_shift_of_all_cells_V": {"mean": -0.177, "standard_error": 0.064, "cells": 120, "mean_from_the_stack_with_no_layer": 0.059}, "r2SCAN": {"vacuum_step_hafnia_less_silica_eV": -2.26, "slab_gap_eV": 2.724, "highest_filled_state_shares": {"Si": 0.02, "O": 0.95, "Hf": 0.0, "Sn": 0.01, "Ti": 0.01}, "lowest_empty_state_shares": {"Si": 0.0, "O": 0.2, "Hf": 0.04, "Sn": 0.02, "Ti": 0.74}, "threshold_shift_V": 0.72, "largest_force_left_eV_per_angstrom": 0.521, "dopants": {"Sn": {"effective_coordination_number": 4.88, "oxygen_bond_angstrom": 2.029, "share_of_its_oxygens_on_Si": 0.29, "share_of_its_oxygens_on_Hf": 0.54}, "Ti": {"effective_coordination_number": 4.86, "oxygen_bond_angstrom": 1.914, "share_of_its_oxygens_on_Si": 0.45, "share_of_its_oxygens_on_Hf": 0.45}}, "Si_O_Si_bridges": 42, "oxygens_on_one_Si": 12, "O_O_bonds": 0}, "structure_from_the_learned_potentials": {"cell_angstrom": [10.5, 10.5, 30.0], "elements": "Si O Si O O O O Si Si Si O Si Si O O O O O Si O O O Si Si O O Si O O Si Si O Si O O O O O Si O O Si O O O O O Si Si O O O O Si Si O O O O O O Si Si O O O O Si O Si O O O Hf Hf O Hf Hf O Hf Hf O O O O O O O O O Hf Hf Hf O O O O O O O Hf Hf Hf Hf O O O O Hf O O O Hf O O Hf O O O O O Hf O O O O O Hf O O O O Hf O Hf Hf Hf Hf O O O O O Hf O Sn O O O O O O Sn Ti O Ti O Sn O Sn Sn O O O Sn O O O", "tags": "111110010000110110011101010101100001001110000101001011000001110010111011222111211211211111222111121211121212111112122212112122121112111112111221111111111111111111111111", "positions_angstrom": [[6.418, 7.063, 9.996], [1.671, 7.39, 10.504], [2.374, 2.905, 13.605], [5.389, 0.228, 12.032], [7.211, 0.503, 10.115], [4.228, 0.771, 6.368], [3.615, 0.023, 8.722], [0.27, 6.615, 10.45], [8.544, 1.323, 6.484], [1.654, 8.799, 6.988], [7.317, 7.693, 6.465], [6.32, 3.353, 6.52], [8.36, 6.103, 12.101], [7.432, 3.31, 10.166], [10.498, 6.438, 8.909], [6.945, 6.291, 11.331], [8.632, 4.508, 12.161], [3.289, 8.769, 6.819], [4.272, 9.977, 7.337], [6.495, 8.63, 10.417], [9.766, 3.735, 15.339], [5.871, 2.722, 13.217], [1.027, 1.058, 6.199], [5.952, 3.098, 9.574], [3.034, 5.487, 8.385], [5.014, 2.359, 10.696], [7.544, 6.204, 7.107], [3.457, 5.154, 11.089], [8.376, 9.32, 8.348], [4.944, 1.802, 12.245], [8.507, 3.128, 11.337], [3.107, 3.1, 7.494], [0.102, 6.146, 7.329], [7.594, 2.522, 5.935], [7.888, 10.376, 6.068], [9.96, 2.877, 10.657], [9.104, 5.886, 6.8], [1.35, 9.315, 8.529], [0.858, 3.655, 10.885], [9.747, 10.414, 10.287], [0.643, 5.225, 11.224], [2.081, 4.222, 8.029], [1.308, 1.248, 7.804], [0.946, 4.78, 7.022], [2.177, 1.953, 5.421], [1.508, 3.147, 12.262], [8.712, 1.345, 8.128], [6.647, 9.991, 11.283], [7.343, 9.203, 7.068], [6.665, 4.953, 6.527], [8.178, 1.922, 12.334], [1.139, 9.95, 5.941], [4.045, 7.792, 12.69], [4.073, 5.525, 9.628], [8.544, 0.18, 9.252], [5.803, 9.532, 7.46], [6.145, 2.661, 7.998], [0.892, 7.412, 6.679], [7.179, 6.339, 8.686], [9.424, 7.04, 11.254], [1.57, 3.59, 9.441], [0.459, 0.046, 11.369], [2.012, 0.276, 8.916], [4.918, 3.121, 5.683], [2.938, 4.337, 14.217], [10.025, 1.533, 5.839], [1.671, 0.676, 10.452], [0.59, 3.137, 16.092], [5.255, 4.51, 9.342], [3.613, 2.255, 6.194], [4.817, 6.957, 9.709], [7.751, 9.752, 12.45], [2.139, 9.634, 22.73], [9.145, 7.963, 23.861], [0.406, 5.526, 22.252], [9.319, 7.534, 18.443], [9.223, 2.654, 21.715], [7.727, 3.57, 18.86], [9.154, 4.537, 22.758], [8.98, 8.613, 16.615], [5.669, 7.691, 20.021], [7.396, 6.718, 23.988], [5.626, 2.761, 19.621], [7.301, 1.166, 21.388], [5.643, 1.571, 23.435], [2.669, 7.138, 16.052], [7.494, 9.767, 17.343], [6.23, 4.913, 18.407], [7.05, 4.402, 15.684], [3.987, 4.681, 17.208], [3.886, 0.235, 23.268], [7.387, 0.235, 23.279], [5.642, 7.971, 23.854], [7.485, 3.718, 21.07], [3.843, 3.656, 21.142], [1.349, 4.541, 16.698], [1.72, 9.918, 19.184], [3.898, 9.157, 24.571], [2.233, 9.329, 14.938], [9.146, 1.567, 23.451], [0.351, 1.006, 19.022], [3.596, 0.2, 19.525], [5.551, 10.316, 16.816], [3.906, 5.53, 22.251], [4.199, 5.97, 20.205], [2.145, 1.571, 23.433], [5.441, 7.509, 18.062], [2.134, 7.064, 22.054], [4.463, 4.291, 19.117], [4.003, 1.095, 21.411], [7.436, 1.96, 17.835], [0.171, 9.636, 17.026], [2.087, 2.607, 21.627], [5.656, 4.543, 22.748], [8.502, 6.507, 13.655], [0.385, 0.233, 23.278], [5.636, 7.063, 22.048], [3.895, 6.716, 23.991], [7.143, 9.083, 20.234], [0.391, 9.153, 24.579], [3.571, 10.046, 17.443], [7.54, 0.484, 19.264], [7.385, 9.156, 24.579], [0.244, 8.742, 20.976], [2.155, 4.541, 22.749], [0.396, 6.712, 23.997], [9.185, 4.649, 18.094], [7.411, 5.527, 22.25], [0.413, 3.658, 21.231], [5.3, 1.556, 15.996], [0.525, 6.146, 20.205], [5.644, 9.636, 22.719], [5.92, 6.121, 16.743], [3.832, 8.814, 20.303], [0.126, 5.993, 18.117], [8.96, 8.161, 20.294], [5.675, 2.65, 21.674], [2.142, 7.966, 23.859], [5.503, 0.163, 18.897], [2.249, 1.91, 19.62], [0.397, 1.168, 21.423], [9.148, 7.06, 22.053], [9.139, 9.63, 22.733], [1.829, 8.006, 20.252], [1.739, 7.371, 18.331], [3.896, 8.019, 14.602], [4.69, 6.156, 15.162], [3.501, 1.863, 13.038], [9.335, 10.139, 19.361], [5.347, 8.977, 15.409], [7.638, 6.949, 16.225], [10.183, 6.754, 16.188], [1.988, 8.912, 17.021], [8.713, 0.511, 13.362], [0.387, 2.098, 17.335], [2.964, 5.294, 15.804], [1.443, 6.828, 13.621], [6.647, 2.561, 15.02], [8.029, 1.175, 14.906], [2.618, 6.635, 12.032], [8.814, 5.482, 15.318], [10.458, 0.76, 12.746], [1.502, 2.407, 14.914], [7.387, 6.475, 20.396], [0.644, 8.637, 13.872], [9.44, 9.215, 14.627], [9.125, 2.166, 19.711], [0.97, 9.158, 12.029]]}, "structure_after_r2SCAN": {"cell_angstrom": [10.5, 10.5, 30.0], "elements": "Si O Si O O O O Si Si Si O Si Si O O O O O Si O O O Si Si O O Si O O Si Si O Si O O O O O Si O O Si O O O O O Si Si O O O O Si Si O O O O O O Si Si O O O O Si O Si O O O Hf Hf O Hf Hf O Hf Hf O O O O O O O O O Hf Hf Hf O O O O O O O Hf Hf Hf Hf O O O O Hf O O O Hf O O Hf O O O O O Hf O O O O O Hf O O O O Hf O Hf Hf Hf Hf O O O O O Hf O Sn O O O O O O Sn Ti O Ti O Sn O Sn Sn O O O Sn O O O", "tags": "111110010000110110011101010101100001001110000101001011000001110010111011222111211211211111222111121211121212111112122212112122121112111112111221111111111111111111111111", "positions_angstrom": [[6.434, 7.154, 9.96], [1.782, 7.452, 10.481], [2.516, 3.092, 13.434], [5.377, 0.325, 11.961], [7.243, 0.596, 10.115], [4.228, 0.771, 6.368], [3.615, 0.023, 8.722], [0.365, 6.723, 10.4], [8.544, 1.323, 6.484], [1.654, 8.799, 6.988], [7.317, 7.693, 6.465], [6.32, 3.353, 6.52], [8.482, 6.368, 12.001], [7.324, 3.295, 10.351], [10.498, 6.438, 8.909], [6.998, 6.546, 11.37], [8.563, 4.772, 12.206], [3.289, 8.769, 6.819], [4.272, 9.977, 7.337], [6.453, 8.742, 10.33], [10.029, 4.097, 14.938], [5.776, 3.009, 12.741], [1.027, 1.058, 6.199], [5.936, 3.11, 9.542], [3.034, 5.487, 8.385], [4.841, 2.296, 10.426], [7.544, 6.204, 7.107], [3.53, 5.148, 11.032], [8.376, 9.32, 8.348], [4.863, 1.89, 12.01], [8.442, 3.322, 11.504], [3.107, 3.1, 7.494], [0.102, 6.146, 7.329], [7.594, 2.522, 5.935], [7.888, 10.376, 6.068], [9.847, 3.057, 10.746], [9.104, 5.886, 6.8], [1.35, 9.315, 8.529], [0.794, 3.768, 10.872], [9.751, 10.358, 10.238], [0.647, 5.346, 11.245], [2.081, 4.222, 8.029], [1.308, 1.248, 7.804], [0.946, 4.78, 7.022], [2.177, 1.953, 5.421], [1.524, 3.209, 12.17], [8.712, 1.345, 8.128], [6.613, 10.077, 11.218], [7.343, 9.203, 7.068], [6.665, 4.953, 6.527], [8.227, 2.332, 12.789], [1.139, 9.95, 5.941], [4.045, 8.113, 12.357], [4.125, 5.54, 9.57], [8.544, 0.18, 9.252], [5.803, 9.532, 7.46], [6.145, 2.661, 7.998], [0.892, 7.412, 6.679], [7.179, 6.339, 8.686], [9.458, 7.222, 11.029], [1.481, 3.636, 9.423], [0.416, -0.035, 11.359], [2.012, 0.276, 8.916], [4.918, 3.121, 5.683], [3.144, 4.556, 13.874], [10.025, 1.533, 5.839], [1.658, 0.59, 10.475], [0.788, 3.55, 15.824], [5.334, 4.563, 9.295], [3.613, 2.255, 6.194], [4.838, 6.988, 9.683], [7.749, 9.886, 12.38], [2.36, 9.923, 22.263], [9.366, 8.251, 23.394], [0.627, 5.815, 21.785], [9.534, 7.824, 18.108], [9.43, 2.948, 21.25], [7.932, 3.917, 18.365], [9.375, 4.825, 22.291], [9.111, 9.036, 16.487], [5.842, 7.99, 19.547], [7.617, 7.006, 23.521], [5.875, 3.101, 19.169], [7.517, 1.486, 20.951], [5.864, 1.859, 22.968], [3.109, 7.641, 15.883], [7.604, 10.111, 17.043], [6.4, 5.205, 17.888], [7.216, 4.755, 15.138], [4.142, 5.147, 16.74], [4.107, 0.524, 22.8], [7.608, 0.523, 22.812], [5.863, 8.26, 23.387], [7.71, 4.045, 20.595], [4.065, 3.961, 20.679], [1.512, 4.989, 16.384], [1.956, 10.261, 18.832], [4.118, 9.446, 24.104], [2.049, 9.49, 14.566], [9.367, 1.855, 22.984], [0.515, 1.254, 18.587], [3.818, 0.575, 19.038], [5.815, 10.962, 16.252], [4.127, 5.818, 21.784], [4.403, 6.259, 19.727], [2.366, 1.859, 22.966], [5.633, 7.803, 17.602], [2.355, 7.352, 21.587], [4.646, 4.584, 18.602], [4.224, 1.414, 20.959], [7.621, 2.303, 17.387], [0.329, 10.186, 16.842], [2.314, 2.896, 21.155], [5.877, 4.832, 22.28], [9.038, 6.872, 13.472], [0.606, 0.521, 22.811], [5.857, 7.351, 21.581], [4.116, 7.004, 23.524], [7.253, 9.424, 19.81], [0.612, 9.441, 24.112], [3.705, 10.582, 16.951], [7.669, 0.84, 18.851], [7.606, 9.444, 24.112], [0.448, 8.996, 20.521], [2.376, 4.829, 22.282], [0.617, 7.0, 23.53], [9.276, 5.13, 17.404], [7.632, 5.816, 21.783], [0.63, 3.942, 20.784], [5.382, 2.248, 15.587], [0.827, 6.334, 19.725], [5.865, 9.924, 22.252], [6.026, 6.442, 16.262], [4.084, 9.16, 19.829], [0.418, 6.33, 17.745], [9.095, 8.522, 19.912], [5.886, 2.962, 21.218], [2.362, 8.255, 23.392], [5.676, 0.612, 18.358], [2.482, 2.263, 19.156], [0.604, 1.451, 20.949], [9.369, 7.348, 21.586], [9.36, 9.919, 22.266], [2.075, 8.368, 19.819], [1.816, 7.828, 17.904], [3.955, 8.549, 14.24], [4.822, 6.559, 14.617], [3.51, 1.917, 12.909], [9.454, 10.444, 18.989], [5.414, 9.59, 14.91], [7.825, 7.287, 15.924], [10.462, 7.283, 15.756], [2.148, 9.384, 16.614], [8.728, 0.494, 13.402], [0.502, 2.578, 17.081], [3.142, 5.788, 15.29], [1.789, 6.769, 13.678], [6.823, 2.916, 14.404], [7.649, 1.126, 14.828], [2.8, 6.674, 11.962], [9.003, 5.764, 15.212], [10.34, 0.857, 12.591], [1.732, 2.688, 14.805], [7.604, 6.79, 19.939], [0.45, 8.295, 13.864], [9.476, 9.54, 14.517], [9.309, 2.508, 19.251], [0.76, 9.064, 12.079]]}, "run_times": ["melt and quench of 2 cells with the learned potential PET-MAD, 64 runs (168 atoms): 2,033 to 5,583 s each on 4 vCPUs (AMD EPYC, Intel Xeon).", "r²SCAN relaxation, 127 runs (168 atoms): 109 to 1,089 s each on 16 vCPUs (AMD EPYC, Intel Xeon).", "HSE06 single point, 3 runs (168 atoms): 490 to 1,494 s each on 16 vCPUs (AMD EPYC, Intel Xeon)."]}